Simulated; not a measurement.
{"formula": "Sr2Au3SnGe4", "space_group": "P-4m2", "property": "orbital make-up of the electronic states", "method": {"name": "r²SCAN, with Löwdin's projections of the states", "program": "our DFT code", "known_error": "In our tests on 61 crystals, our DFT code and VASP agreed within 0.05 eV on a centre and 1 point on a share nine times in ten, but another choice of orbitals often changes a share by 10 to 60% of itself, and typically moves a centre by 0.1 eV, or by 0.3 for an early metal's d and 0.7 for a metal's p."}, "notes": ["Our DFT code projects the states on free atoms' orbitals, made orthogonal by Löwdin's method, and our own script averages over energy, so counts and shares are approximate.", "A shell's centre is the mean energy of the middle 80% of its filled states, over all its element's atoms, and its marks are the means around their 10% and 90% points. Its count includes its share of the bonds, so a formally empty shell has one too.", "Energies are from the Fermi level, and states are counted down to −12 eV, or −17 for Sn 5s, Sn 5p, Ge 4s and Ge 4p. A shell may have gaps between its marks, so its centre is a mean and needn't be a level. Weight in a distant band can pull a mark far out, and the centre too.", "Densities of states are of both spins, and are converged to about 5%, except beside narrow peaks and in dips. Those at the Fermi level are averaged over about 0.1 eV, so beside a steep edge they take in its tail.", "The rest of the states lies in shells that aren't named, such as most elements' outer s, or in no orbital, as between the atoms. Most metals' empty p shells aren't projected on, so their neighbours' counts and shares take in part of that weight.", "The empty d shell of Sr is projected on for the shares, and not for the counts.", "The d shell of Sr is wide enough to take in part of the neighbours' states, so its weight at the Fermi level can be too high.", "These states are calculated without spin–orbit coupling, which would split Au 5d and Sn 5p."], "structure": {"cell": {"a": 4.552, "c": 10.855}, "sites": [["Sr", "2g", 0, 0.5, 0.2622], ["Au", "1a", 0, 0, 0], ["Au", "2g", 0, 0.5, 0.6238], ["Sn", "1b", 0.5, 0.5, 0], ["Ge", "1c", 0.5, 0.5, 0.5], ["Ge", "1d", 0, 0, 0.5], ["Ge", "2g", 0, 0.5, 0.8564]], "relaxed_in": "r²SCAN", "starting_structure": "a calculated one from the Alexandria database"}, "values": {"filled_shells": {"Au 5d": {"electrons_per_atom": 9.6, "centre_eV": -5.18, "lower_mark_eV": -6.4, "upper_mark_eV": -3.5}, "Sn 5s": {"electrons_per_atom": 1.5, "centre_eV": -7.53, "lower_mark_eV": -11.1, "upper_mark_eV": -1.8}, "Sn 5p": {"electrons_per_atom": 2.6, "centre_eV": -4.24, "lower_mark_eV": -9.7, "upper_mark_eV": -1.1}, "Ge 4s": {"electrons_per_atom": 1.6, "centre_eV": -8.51, "lower_mark_eV": -11.0, "upper_mark_eV": -2.4}, "Ge 4p": {"electrons_per_atom": 3.1, "centre_eV": -3.31, "lower_mark_eV": -7.0, "upper_mark_eV": -0.6}}, "states_at_the_fermi_level_per_eV_per_atom": 0.31, "mean_states_per_eV_per_atom_in_ranges_from_the_fermi_level": {"−1.5 to 0 eV": 0.39, "−0.3 to 0 eV": 0.36, "0 to 0.3 eV": 0.24, "0 to 1.5 eV": 0.28}, "shares_at_the_fermi_level_percent": {"Ge 4p": 49, "Sr 4d": 15, "Au 5d": 11, "Sn 5p": 6, "Ge 4s": 6, "Sn 5s": 2, "the rest": 11}, "states_at_the_fermi_level_per_eV_per_atom_of_its_element": {"Sr 4d": 0.23, "Au 5d": 0.11, "Sn 5s": 0.065, "Sn 5p": 0.2, "Ge 4s": 0.042, "Ge 4p": 0.38}}, "ground_state": {"method": "r²SCAN", "program": "our DFT code", "energy_above_hull_meV_per_atom": 60, "magnetic_order": "none"}, "notes_on_the_results": {"notes": ["Within 1.5 eV of the Fermi level the density of states, per eV and atom and averaged over about 0.1 eV, is highest (0.49) at the lower end of that range. Within 1.5 eV of the Fermi level it is lowest (0.23) at +0.15 eV."]}, "run_times": {"this_property": ["Our DFT code, r²SCAN single point with density of states, 2 runs (10 atoms, 256 k-points, 1,350-point k-mesh for the density of states): 32 to 34 s each on 16 vCPUs (AMD EPYC).", "Of these, the runs added for the analysis of the shells (methods run: r²SCAN) used 9.1 vCPU-minutes.", "Of these, the runs added for the analysis of the Fermi level (methods run: r²SCAN) used 8.5 vCPU-minutes.", "A calculation may also rest on runs that weren't added for it."]}}